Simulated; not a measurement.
{"film": "amorphous In–Zn oxide (In:Zn = 1:2)", "defect": "an oxygen vacancy", "method": "Plane-wave PAW DFT in VASP 6.6.1, with the potentials In_d, Ga_d_GW, Zn, O and H, at 450 eV, in a periodic amorphous cell of about 72 metal atoms, made self-consistent at the one k-point (¼, ¼, ¼). Each run begins with a rough one in PBEsol, which in a charged cell gives a BRMIX warning, as it starts from neutral atoms. Every run is a single point at a structure that r²SCAN relaxed in our DFT code, in a cell that a learned potential had quenched. A defect's structure is a minimum from a search about one site. It needn't be the lowest there, nor its charge the stable one. The cell has one defect for about 100 O, and a uniform background cancels any charge. Its O are matched to the perfect film's by the least movement, which also names any vacant site, and a distance from the defect is from the nearest of that site and its H. The O K edge is the absorption of X-rays by one O's 1s electron, in the dipole approximation, as the mean of three polarisations. The cell is made self-consistent, without spin, with a whole 1s electron or half of one taken from that O and from the cell, in the meta-GGA r²SCAN or LAK. With that density held, the empty levels are found at four special k-points. A line's energy is its level, plus the cost in total energy of the whole hole in the same functional, plus one constant for each method, which puts crystalline ZnO's highest peak at 537.6 eV, the median of seven published spectra, which span 1.1 eV. Lines are Gaussians, 1 eV wide at half height, and there are no vibrations or excitations of a second electron. Everything is for 528 to 548 eV. The edge is where the cross-section first reaches 0.25 Mb, the mean energy is weighted by it, and a peak is a maximum that stands out by 3% of the highest. An initial-state shift is the depth of r²SCAN's 1s level with no hole, less the mean in the perfect cell. For that, the levels of the half of the atoms that lie furthest from the defect are aligned with the perfect cell's. The O is the hydroxyl's, or at a vacancy the one within 4 Å whose level the vacancy changes most, up or down. It's compared with the O at the same site of the perfect film. A film's spectrum would be the mean over all its O. The initial-state shifts aren't corrected for the charged defect's periodic images or background. In, Ga and Zn count as bonded to O within 2.65, 2.35 and 2.5 Å, and to H within 2.45, 2.2 and 2.25, and H to O within 1.3.", "film's_making": "The film is modelled by 7 cubic, periodic and stoichiometric cells of 156 atoms, with no surface and no hydrogen of their own. A learned potential cooled each from a melt, at 10 K/ps from 1,900 to 700 K, at no pressure. 1 more of this film's cells was dropped for beginning to crystallise. r²SCAN relaxed the cells to zero pressure, though a cube keeps a shear stress of about 1 GPa, and aged them: it put a vacancy (neutral, and +2) or a proton at each O, or a hydride beside each metal atom, relaxed, undid that and relaxed again, and kept any form that was over 0.04 eV lower with no O–O or metal–metal bond. A wider search can still find lower ones. A sputtered or ALD film isn't made so, and its structure may differ.", "known_errors": "At three sites in r²SCAN with a whole hole, a 3×3×3 mesh in place of the four k-points changed the cross-section by 1% on average, and moved the edge and peaks by at most 0.1 eV, though a faint peak can come or go. No larger cell was tried, and no second code has repeated a spectrum.", "lab_check": "Six measured peaks of crystalline β-Ga₂O₃, In₂O₃ and Mg(OH)₂ were compared with our nearest ones. On the scale that we had fixed beforehand, from the highest peaks of ZnO and MgO, r²SCAN's with a whole hole were 1.0 eV off on average, or 30% of the peaks' spacing, which misses our bar of 15%. That matched different peaks of MgO, so after seeing the spectra we set the scale here on ZnO alone. On it the miss is 0.5 eV (15%) with a whole hole in either functional, which is no fresh test. Half a hole does as well on the oxides, but gives no separate first peak in the hydroxide. The heights weren't checked, and we found no measured spectrum of a film like these or of a defect.", "series": "O K edges: oxygen vacancies in amorphous In–Zn oxide (In:Zn = 1:2)", "cell": {"name": "cell 7, site 103", "atoms_with_no_defect": "In24 Zn48 O84", "side_Å": 12.44, "film's_density_g/cm³": 6.17}, "charge": "+2", "metals_about_the_vacant_site_in_the_perfect_film": "In2Zn2", "atoms_within_4_Å_of_the_defect_or_described_below,_by_their_numbers_in_this_cell,_xyz_in_Å": "the vacant site: 0.00 0.00 0.00; O 79: -0.52 0.50 1.39; O 88: 1.27 -0.59 -0.92; Zn 51: -0.59 -1.10 -1.42; In 8: 1.07 -1.22 1.08; Zn 26: 1.15 1.48 -0.66; O 124: -0.58 1.95 -1.35; In 4: -1.93 1.52 0.14; O 141: -2.31 -0.42 -0.97; Zn 33: 0.83 1.79 2.27; O 118: 2.39 0.12 1.85; Zn 30: -1.46 -0.69 2.69; O 82: -0.20 -2.20 2.37; O 119: 1.43 2.89 0.70; O 87: -0.26 -0.55 -3.29; O 136: -0.38 -3.11 -1.71; O 129: 2.60 1.56 -1.97; In 13: 2.00 -0.29 -3.02; O 104: 1.88 -3.11 0.39; Zn 68: -3.30 -1.62 0.28; Zn 39: 1.52 -3.28 -1.52", "O": "atom 88", "is": "the most changed O within 4 Å", "neighbours_(and_how_many_O_each_metal_has)": "Zn at 1.99 Å (4 O), Zn at 2.09 Å (4 O), In at 2.10 Å (5 O), In at 2.25 Å (6 O)", "from_the_defect_Å": 1.68, "in_the_perfect_film": "Zn at 1.90 Å (5 O), Zn at 1.99 Å (5 O), In at 2.12 Å (6 O), In at 2.27 Å (5 O)", "moved_from_there_Å": 1.19, "initial-state_shift_in_r²SCAN_eV": 0.61, "of_which_the_change_from_the_perfect_film_eV": 0.7, "absorption_in_the_perfect_film": {"cross-section_in_Mb_at_every_0.5_eV_from_528_eV": {"r²SCAN, whole hole": "0.00 0.00 0.00 0.00 0.00 0.01 0.05 0.12 0.22 0.38 0.63 0.84 0.90 0.89 0.94 0.92 0.85 0.90 0.87 0.74 0.66 0.65 0.64 0.60 0.54 0.48 0.42 0.37 0.41 0.49 0.50 0.43 0.35 0.30 0.28 0.28 0.32 0.40 0.46 0.47 0.43", "r²SCAN, half a hole": "0.00 0.00 0.00 0.00 0.02 0.05 0.10 0.16 0.26 0.42 0.62 0.77 0.80 0.88 0.99 0.94 0.97 1.04 1.01 0.95 0.92 0.87 0.81 0.75 0.69 0.60 0.49 0.48 0.56 0.62 0.60 0.49 0.39 0.34 0.31 0.34 0.41 0.49 0.52 0.50 0.45", "LAK, whole hole": "0.00 0.00 0.00 0.00 0.00 0.01 0.05 0.13 0.22 0.37 0.62 0.82 0.88 0.87 0.90 0.88 0.82 0.88 0.84 0.71 0.63 0.62 0.61 0.58 0.52 0.46 0.41 0.36 0.39 0.47 0.48 0.42 0.34 0.29 0.27 0.27 0.32 0.39 0.45 0.46 0.43"}, "peaks_in_eV_(and_Mb)": {"r²SCAN, whole hole": "535.2 (0.95), 536.6 (0.91), 542.7 (0.51), 547.2 (0.47)", "r²SCAN, half a hole": "535.0 (0.99), 536.5 (1.04), 542.6 (0.62), 547.0 (0.52)", "LAK, whole hole": "535.2 (0.91), 536.6 (0.88), 542.8 (0.49), 547.3 (0.46)"}, "edge_eV": {"r²SCAN, whole hole": 532.13, "r²SCAN, half a hole": 531.96, "LAK, whole hole": 532.13}, "mean_energy_eV": {"r²SCAN, whole hole": 538.69, "r²SCAN, half a hole": 538.86, "LAK, whole hole": 538.69}}, "absorption_with_the_defect": {"cross-section_in_Mb_at_every_0.5_eV_from_528_eV": {"r²SCAN, whole hole": "0.00 0.00 0.00 0.00 0.00 0.02 0.07 0.26 0.59 0.85 0.90 0.84 0.83 0.88 0.81 0.68 0.63 0.63 0.69 0.67 0.61 0.59 0.58 0.57 0.50 0.44 0.44 0.47 0.49 0.50 0.49 0.45 0.40 0.38 0.35 0.36 0.42 0.45 0.41 0.34 0.31", "r²SCAN, half a hole": "0.00 0.00 0.00 0.00 0.01 0.06 0.17 0.36 0.60 0.84 0.99 0.99 0.95 0.94 0.86 0.77 0.75 0.82 0.82 0.77 0.75 0.74 0.75 0.71 0.60 0.55 0.56 0.57 0.59 0.61 0.58 0.52 0.48 0.42 0.40 0.46 0.51 0.50 0.43 0.39 0.39", "LAK, whole hole": "0.00 0.00 0.00 0.00 0.00 0.02 0.10 0.32 0.65 0.85 0.84 0.78 0.79 0.83 0.75 0.65 0.61 0.61 0.67 0.64 0.57 0.55 0.54 0.54 0.49 0.43 0.42 0.45 0.47 0.48 0.49 0.45 0.40 0.38 0.35 0.35 0.41 0.43 0.40 0.34 0.31"}, "peaks_in_eV_(and_Mb)": {"r²SCAN, whole hole": "532.8 (0.90), 534.5 (0.88), 537.1 (0.70), 542.6 (0.50), 546.4 (0.45)", "r²SCAN, half a hole": "533.2 (1.01), 536.7 (0.83), 542.5 (0.61), 546.2 (0.51)", "LAK, whole hole": "532.7 (0.86), 534.4 (0.83), 537.1 (0.68), 542.8 (0.49), 546.4 (0.43)"}, "edge_eV": {"r²SCAN, whole hole": 531.48, "r²SCAN, half a hole": 531.24, "LAK, whole hole": 531.38}, "mean_energy_eV": {"r²SCAN, whole hole": 538.48, "r²SCAN, half a hole": 538.55, "LAK, whole hole": 538.47}}, "change_from_the_perfect_film_eV": {"edge": {"r²SCAN, whole hole": -0.66, "r²SCAN, half a hole": -0.73, "LAK, whole hole": -0.76}, "mean energy": {"r²SCAN, whole hole": -0.21, "r²SCAN, half a hole": -0.31, "LAK, whole hole": -0.22}}, "run_times": ["r²SCAN ground state, with core levels and field gradients, in VASP, 2 runs (155 to 156 atoms): 590 to 685 s each on 16 vCPUs (AMD EPYC).", "r²SCAN single point with a core hole, and its absorption at that density, in VASP, 2 runs (155 to 156 atoms): 901 to 2,126 s each on 16 vCPUs (AMD EPYC, Intel Xeon).", "r²SCAN single point with half a core hole, and its absorption at that density, in VASP, 2 runs (155 to 156 atoms): 1,362 to 1,557 s each on 16 vCPUs (AMD EPYC).", "LAK single point with a core hole, and its absorption at that density, in VASP, 2 runs (155 to 156 atoms): 1,922 to 2,384 s each on 16 vCPUs (Intel Xeon).", "LAK ground state, with core levels and field gradients, in VASP, 2 runs (155 to 156 atoms): 755 to 974 s each on 16 vCPUs (AMD EPYC)."]}